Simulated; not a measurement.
{"formula": "RbSmMo2O8", "space_group": "Pbcn", "property": "point defect", "of": {"defect": "interstitial H"}, "method": {"name": "HSE06 supercell at one k-point, with the atoms held where r²SCAN left them after a search in PBEsol, and corrected for its size", "program": "VASP 6.6.1, with our DFT code for the band gap and the permittivities, and pydefect 0.10.1 for the correction"}, "notes": ["Charges from +1 to −1 were calculated, in a supercell of 96 atoms whose images lie 9.6 Å apart. There, at one mean-value k-point, away from Γ, VASP relaxed eleven defect structures with PBEsol, and then, with r²SCAN, the best at each charge that the defect held. A relaxation stops, often at its first step in the second functional, once it is predicted to gain under 4 meV more in the first or 8 meV in the second, and that gain is counted. One that runs out of steps may have up to 50 meV left. The size correction (after Kumagai and Oba) uses a static permittivity taken as 6.3 to 10.8 by axis. In our DFT code's perturbation theory with r²SCAN a polar vibration is too near zero in frequency to fix the permittivity, and that vibration is taken as real and very soft.", "Only its likeliest places were calculated, so a lower one may have been missed. Only the nearest neighbours are listed, so longer bonds may be left out.", "The remaining notes are on the crystal's structure and ground state.", "Sm is calculated as trivalent, with its 4f electrons held in the core, so their moment and levels are left out. Its PAW file is pslibrary's, regenerated with an added f projector that was set by agreement with VASP.", "Sm's empty 4f level may really lie below the conduction band, and narrow the gap.", "The gap in r²SCAN is usually too narrow, unless a real 4f level lies inside it."], "caution": "Some of these results are doubtful; see the notes after them.", "structure": {"cell": {"a": 5.142, "b": 19.161, "c": 8.147}, "sites": [["Rb", "4c", 0, 0.2282, 0.25], ["Sm", "4c", 0, 0.9945, 0.25], ["Mo", "8d", 0.0208, 0.4011, 0.5134], ["O", "8d", 0.1017, 0.3174, 0.9783], ["O", "8d", 0.2253, 0.4037, 0.3393], ["O", "8d", 0.2473, 0.4641, 0.0019], ["O", "8d", 0.2369, 0.41, 0.6834]], "relaxed_in": "r²SCAN", "starting_structure": "a measured one from the Crystallography Open Database"}, "values": {"host_band_gap_eV": 5.11, "stable_charges": [1, 0, -1], "transition_levels": [{"charges": "+1/0", "above_valence_band_eV": 3.71, "below_conduction_band_eV": 1.4}, {"charges": "0/-1", "above_valence_band_eV": 4.92, "below_conduction_band_eV": 0.19}]}, "ground_state": {"method": "r²SCAN", "program": "our DFT code", "energy_above_hull_meV_per_atom": 0, "magnetic_order_without_4f_moments": "none"}, "notes_on_the_results": {"notes": ["VASP then ran HSE06 on three of the defect's structures and on the perfect cell, with the atoms held. Those are the states that were stable in r²SCAN or might become so, and the hybrid hasn't tested any other charge. The valence-band top is the perfect cell's highest level, moved by r²SCAN's step from its k-point to the true top, and the gap of 5.1 eV is HSE06's by our DFT code. The 4f electrons of Sm are held in the core, so any band edge, level or trapping that they would bring is left out.", "As the Fermi level rises through the gap, the defect's charge goes from +1 to 0, then −1. (+1/0) lies 3.71 eV above the valence-band top and 1.40 eV below the conduction-band bottom. (0/−1) lies 4.92 eV above the valence-band top and 0.19 eV below the conduction-band bottom.", "Counting from the valence-band top, the study from r²SCAN's energies, in the same gap, has (+1/0) at 3.85 eV; (0/−1) at 4.56 eV.", "At a charge of +1, it has 1 O at 1.01 Å. At a charge of 0, with one unpaired electron and 85% of the atoms' spin on one Mo, it has 1 O at 0.97 Å. At a charge of −1, it has 1 Mo at 1.82 Å, 1 O at 2.20 Å and 2 Sm at 2.50 Å.", "At a charge of −1, HSE06 leaves a force of 0.9 eV/Å, net of any in the perfect cell, on an atom, so that state might gain up to some tenths of an eV by relaxing.", "In the study in r²SCAN, the last electron at a charge of −1 is bound hardly more deeply, if at all, than one that traps itself in the perfect crystal, which gains 0.74 eV with its self-interaction avoided. So it may belong or pass to the host, and that charge may not be stable. In such a compound of Mo, HSE06's gap may be too wide as well as too narrow, and the levels' depths err with it.", "The remaining notes are on the crystal's structure and ground state.", "Learned potentials relaxed some other structures of this formula and put them higher, and DFT didn't calculate them, so one may still be lower."], "on_the_method": {"known_error": "This sort of defect wasn't checked systematically, but donors' levels deeper than 0.1 eV were 0.3 eV from measured ones on average, and anion vacancies' 0.5 eV."}}, "run_times": {"this_property": ["Our DFT code, r²SCAN single point (48 atoms, 12 k-points): 25 s on 4 vCPUs (Intel Xeon).", "Our DFT code, HSE06 single point with band energies (48 atoms, 8 k-points, bands at 1 k-point): 2.6 min on 32 vCPUs (Intel Xeon).", "Our DFT code, r²SCAN single point with band energies (48 atoms, 24 k-points, bands at 4 k-points): 14 s on 16 vCPUs (AMD EPYC).", "Our DFT code, r²SCAN DFPT Γ-point phonons, permittivity and Born charges with their ground state (48 atoms, 12 k-points): 37 min on 16 vCPUs (Intel Xeon).", "pydefect, finite-size charge corrections, 13 runs: 2 to 4 s each on 4 vCPUs (AMD EPYC), summing to 38 s.", "Its runs, timed or not, include those on the perfect crystal, and the semilocal search for the defect's structures."]}}